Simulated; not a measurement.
{"formula": "CrO2", "space_group": "P4_2/mnm", "property": "the elastic constants, and the bulk, shear and Young's moduli, in a hybrid", "method": {"name": "small strains in a hybrid, starting from the crystal as relaxed in r²SCAN0", "program": "dft", "run_in": "r²SCAN0", "in_general": "The crystal is strained slightly along each independent direction, in the hybrid that relaxed it and its own magnetic order. Each cell's atoms are relaxed on a coarse k-mesh, and r²SCAN's change of stress on a fine one corrects for that, except in a magnetic or correlated insulator, or where a strain nearly closes r²SCAN's gap. The moduli are Hill's means at 0 K. The DFT code relaxes the crystal and each strained cell's atoms, and gives the stresses. Our own scripts combine them and fit the constants.", "caveats": ["Those differ slightly, which adds to the error of any difference between the runs, and can by itself fail a check."]}, "caution": "Some of these results are doubtful; see the notes after them.", "structure": {"cell": {"a": 4.346, "c": 2.92}, "sites": [["Cr", "2a", 0, 0, 0], ["O", "4f", 0.2993, 0.2993, 0]], "relaxed_in": "r²SCAN0", "starting_structure": "a measured one from the Crystallography Open Database"}, "values": {"bulk_modulus_in_GPa": 286, "shear_modulus_in_GPa": 147, "Young's_modulus_in_GPa": 376}, "notes_on_the_results": {"notes": ["The DFT code strained the relaxed crystal in r²SCAN0. Its largest moment is 1.82 μB. Its stresses are corrected for a coarse k-mesh by runs of r²SCAN. r²SCAN has next to no gap there, so that correction is rough. With unscreened exchange a metal's shear constants may be further off.", "Elastic constants in GPa (atoms relaxed under strains of about 2%, x along a and y in the plane of a and b): C₁₁ = 392, C₁₂ = 252, C₁₃ = 195, C₃₃ = 508, C₄₄ = 149, C₆₆ = 293.", "A polycrystal, by Hill's mean: bulk modulus 286 GPa, shear modulus 147 GPa, Young's modulus 376 GPa, Poisson's ratio 0.28.", "With 490 k-points on the coarse mesh in place of 250, the bulk and shear moduli are 286 and 146 GPa, and single strains' stiffnesses move by up to 1%.", "Held at the hybrid's lattice and not its own, and with its atoms relaxed, r²SCAN gives a bulk modulus of 285 GPa and a shear modulus of 119 GPa."], "on_the_method": {"caveats": ["The DFT code strained the relaxed crystal in r²SCAN0. Its largest moment is 1.82 μB. Its stresses are corrected for a coarse k-mesh by runs of r²SCAN.", "r²SCAN has next to no gap there, so that correction is rough. With unscreened exchange a metal's shear constants may be further off.", "With 490 k-points on the coarse mesh in place of 250, the bulk and shear moduli are 286 and 146 GPa, and single strains' stiffnesses move by up to 1%."]}}, "run_times": {"this_calculation": ["r²SCAN relaxation in a fixed cell for the elastic constants, 5 runs (6 atoms, 5,888 k-points, spin-polarised): from 74 s to 5.0 min (both of those: 5 steps) on 16 vCPUs, summing to 14 min.", "r²SCAN0 relaxation in a fixed cell for the elastic constants, 3 runs (6 atoms, 250 k-points, spin-polarised): from 20 s (3 steps) to 37 s (4 steps) on 16 vCPUs (AMD EPYC), summing to 81 s.", "r²SCAN0 relaxation in a fixed cell for the elastic constants, 2 runs (6 atoms, 250 k-points, spin-polarised): 3.3 min (4 steps) and 4.0 min (5 steps) on 16 vCPUs.", "r²SCAN single point for the elastic constants, 9 runs (6 atoms, spin-polarised): from 7 s (250 k-points) to 12 s (490 k-points) on 4 vCPUs, summing to 84 s.", "r²SCAN single point for the elastic constants, 5 runs (6 atoms, 5,888 k-points, spin-polarised): 28 to 67 s each on 16 vCPUs, summing to 3.9 min.", "r²SCAN0 single point for the elastic constants, 2 runs (6 atoms, 490 k-points, spin-polarised): 94 s to 3.5 min each on 16 vCPUs.", "r²SCAN0 single point for the elastic constants, 2 runs (6 atoms, 490 k-points, spin-polarised): 24 to 32 s each on 16 vCPUs (AMD EPYC).", "Together these used 8.8 vCPU-hours."]}}